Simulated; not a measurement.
{"material": "amorphous Ga₃₄In₃₃Zn₃₃ oxide", "nominal_atomic_percent": {"Ga": 14.56, "In": 14.13, "O": 57.17, "Zn": 14.13}, "how_its_cells_were_made": "The learned potential PET-MAD-S 1.6 cooled 6 melts of about 99 atoms (starting temperature 3100 to 3500 K) at 68 to 77 K/ps, with its pressure corrected to DFT's, to 45% of their starting temperature, and then to 300 K in a few ps. VASP, in r²SCAN+rVV10 without spin, then relaxed each glass's atoms and volume at 0 K. Springs kept the hot anions from pairing. So fast a quench leaves more disorder than a real glass has, and the composition may really crystallise or unmix.", "cell": "Number 5 of 6. One cell's values scatter about the glass's.", "atoms_in_the_cell": {"Ga": 14, "In": 14, "O": 56, "Zn": 14}, "structure": {"method": "A learned potential's quench, last relaxed in r²SCAN+rVV10 by our DFT code.", "cubic_cell_side_angstrom": 10.823, "positions_angstrom": {"Ga": [[7.68, 9.31, 7.42], [1.33, 3.26, 8.36], [10.22, 8.38, 8.56], [5.51, 8.59, 9.82], [8.51, 6.08, 2.94], [4.0, 2.83, 7.41], [6.97, 3.34, 9.27], [8.31, 2.36, 4.43], [3.66, 5.53, 8.75], [3.71, 0.37, 9.58], [8.94, 4.1, 7.29], [3.9, 2.95, 10.79], [10.61, 3.54, 2.8], [0.93, 2.1, 0.42]], "In": [[2.79, 7.8, 1.35], [6.89, 10.41, 4.09], [0.56, 6.62, 4.18], [5.79, 5.35, 0.93], [10.54, 10.3, 4.98], [7.76, 6.34, 9.28], [4.84, 10.17, 1.62], [6.17, 4.67, 6.08], [2.92, 4.59, 2.3], [2.27, 0.44, 6.53], [5.05, 7.97, 6.58], [6.05, 0.75, 7.04], [9.81, 1.01, 8.39], [10.52, 6.89, 0.85]], "O": [[2.17, 2.64, 6.79], [4.11, 6.29, 1.95], [6.41, 9.62, 6.06], [0.15, 0.38, 6.79], [9.31, 5.92, 7.59], [1.89, 4.98, 8.78], [7.56, 4.63, 10.68], [10.14, 10.02, 9.41], [4.59, 4.62, 10.05], [8.01, 3.81, 5.7], [7.73, 2.84, 2.73], [6.56, 6.72, 5.7], [4.27, 1.07, 0.36], [1.36, 6.38, 2.24], [4.08, 7.34, 8.45], [3.15, 9.37, 2.73], [8.63, 2.76, 8.55], [0.81, 8.62, 4.45], [4.75, 3.55, 1.6], [6.98, 4.85, 8.07], [9.4, 6.26, 4.52], [1.17, 8.17, 0.14], [6.74, 5.86, 2.76], [9.74, 5.03, 1.98], [3.99, 8.99, 0.03], [1.51, 3.76, 3.49], [3.97, 7.13, 4.88], [1.59, 0.44, 4.49], [6.68, 8.09, 8.35], [6.77, 1.5, 5.17], [3.3, 2.25, 9.09], [1.46, 5.5, 5.65], [8.84, 0.22, 4.17], [5.23, 10.43, 8.8], [6.57, 9.76, 0.28], [2.21, 3.41, 0.66], [10.25, 2.49, 1.34], [9.24, 8.61, 6.88], [2.27, 10.41, 8.79], [4.19, 4.71, 7.14], [5.4, 0.81, 3.02], [6.36, 7.14, 10.77], [6.96, 2.11, 10.76], [10.77, 3.77, 7.18], [10.12, 2.77, 4.38], [4.68, 4.03, 4.63], [5.78, 2.54, 8.03], [7.81, 0.16, 8.16], [0.5, 2.06, 9.46], [3.32, 9.35, 6.4], [8.98, 7.66, 2.03], [9.46, 7.32, 9.92], [6.16, 8.84, 2.91], [4.22, 1.34, 6.18], [0.9, 7.69, 7.87], [1.46, 0.42, 0.94]], "Zn": [[0.57, 5.83, 7.44], [0.99, 10.0, 10.36], [8.52, 3.32, 0.97], [8.5, 6.87, 6.08], [0.87, 3.42, 5.43], [1.87, 0.08, 2.71], [5.49, 7.04, 3.63], [3.34, 5.28, 5.39], [6.86, 0.41, 9.94], [6.17, 2.19, 1.82], [2.78, 8.78, 4.61], [2.53, 8.58, 8.12], [4.97, 2.14, 4.44], [7.39, 8.34, 1.3]]}}, "density": {"method": "The volume that VASP's r²SCAN+rVV10 gave after the learned potential's quench.", "known_error": "It was 4% from the measured density (root mean square) in 45 oxide glasses and dense films.", "g_per_cm3": 5.76}, "thermal_conductivity": {"method": "Calculated by the harmonic theory of Allen and Feldman, in r²SCAN+rVV10 without spin, by our plane-wave PAW DFT code. That relaxed the cell's atoms again at its volume, to 0.003 eV/Å, and found its force constants by perturbation theory, at 500 eV and Γ. They were interpolated to 4×4×4 wavevectors, with the long-ranged forces of the Born charges. A mode's diffusivity sums its couplings to the others by the heat flux, and we gave that sum's delta function a Gaussian's standard deviation of 1 meV, which is four spacings of the lower half of the modes. The modes have Bose–Einstein statistics, and the structure is frozen at every temperature. Anharmonicity, the long free paths of sound waves, any electrons' heat and a film's interfaces are left out.", "known_error": "It usually reads low, and it failed its check on films. For about 55 bulk oxide glasses at room temperature, it gave a median 0.8 of the measured value, and 0.65 to 1.1 for eight in ten. About a quarter of those were measured as diffusivities, which we multiplied by our own heat capacities. For 19 oxide and nitride films the median was 0.8 too, but that range was 0.5 to 1.6, and it predicted the changes between one laboratory's films no better than assuming none. In–Zn and In–Ga–Zn oxides read 0.45 to 0.75, and no oxide of Hf or Zr could be checked. Other temperatures are nearly unchecked, and the cold values can be much lower still, as Si₃N₄'s was at 100 K.", "at_300_k_w_per_m_k": 0.748, "along_x_y_and_z_at_300_k_w_per_m_k": [0.796, 0.71, 0.737], "by_temperature_w_per_m_k": {"100 K": 0.435, "150 K": 0.563, "200 K": 0.649, "250 K": 0.707, "300 K": 0.748, "400 K": 0.797, "500 K": 0.824, "600 K": 0.839}}, "dielectric_response": {"method": "Perturbation theory in r²SCAN+rVV10 by our DFT code, on a shifted 2×2×2 mesh, with the ions' part from the harmonic modes at Γ. One soft mode can dominate that part in a cell.", "known_error": "These weren't themselves checked against measurements. In 356 oxide cells both constants were a median 2% above those of a method in VASP, whose static constant erred by about 25% against measured oxides. That one was 1.6 to 1.8 times too high for five of nine films with much La or Zr, and only 0.4 to 0.6 of the four highest measured constants, those of Nb₂O₅, SrTa₂O₆, LaLuO₃ and a bismuth borate.", "electronic_dielectric_constant": 4.01, "static_dielectric_constant": 12.5, "mean_born_charges_e": {"Ga": 2.89, "In": 3.17, "O": -2.04, "Zn": 2.11}}, "run_times": ["r²SCAN+rVV10 relaxation, perturbation theory with a field and Allen–Feldman sums in our DFT code (98 atoms): 740 s on 16 vCPUs (AMD EPYC)."]}